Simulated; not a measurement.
{"formula": "Mg2Ti5C3", "space_group": "R-3m", "property": "relaxed structure and formation energy", "method": {"name": "r²SCAN", "program": "dft", "known_error": "On alloys and other crystals with few anions or none in our tests, it missed measured formation enthalpies by 0.05 eV per atom and volumes by 1.5% on average. Its competing phases and elements may have used any of our builds. Put on one zero, their energies agreed within 0.13 meV per atom in nine of ten, but about one magnetic run in fifty ended in another state."}, "notes": ["A learned potential took the relaxation's first steps, and DFT finished it. No distortion of lower symmetry was looked for, except any that an order of spins or orbitals brings, so the crystal may be unstable against one.", "The hull is built from a list of measured and predicted phases of these elements, in the same method. Most of those were relaxed by a learned potential and then loosely by DFT, which in a few left the potential's cell as it was.", "In our tests the cohesive energies of 22 transition metals missed by 0.4 eV per atom on average, and a compound carries its elements' errors in proportion.", "The states at the Fermi level are averaged over about 0.1 eV.", "A label such as Ti1 counts that element's sites, in the structure's order.", "The formation energy is relative to hcp Mg, ω-Ti (lower in r²SCAN than its usual form) and graphite.", "Our list of phases has no other structure of this formula, so none was compared."], "structure": {"cell": {"a": 3.093, "c": 52.216}, "sites": [["Mg", "6c", 0, 0, 0.0953], ["Ti", "3a", 0, 0, 0], ["Ti", "6c", 0, 0, 0.1882], ["Ti", "6c", 0, 0, 0.2885], ["C", "3b", 0, 0, 0.5], ["C", "6c", 0, 0, 0.3582]], "relaxed_in": "r²SCAN", "before_relaxation": {"source": "a calculated one, made by putting other elements into a structure from the Materials Project or the Crystallography Open Database and relaxing it with the learned potential PET-OMat", "space_group": "R-3m", "cell": {"a": 3.099, "c": 52.132}, "sites": [["Mg", "6c", 0, 0, 0.0952], ["Ti", "3a", 0, 0, 0], ["Ti", "6c", 0, 0, 0.1882], ["Ti", "6c", 0, 0, 0.2883], ["C", "3b", 0, 0, 0.5], ["C", "6c", 0, 0, 0.3582]]}}, "values": {"formation_energy_eV_per_atom": -0.645, "energy_above_hull_meV_per_atom": 32, "cohesive_energy_eV_per_atom": 5.61, "band_gap_eV": 0.0, "states_at_fermi_level_per_eV_per_atom": 0.48, "unenhanced_sommerfeld_coefficient_mJ_per_K2_per_mol_of_atoms": 1.13, "density_g_per_cm3": 3.73, "volume_Å3_per_atom": 14.42, "magnetic_order": "none", "dimensions_of_bonding": 3, "is_polar": false, "nearest_neighbours_Å": {"Ti–C": 2.07, "Mg–Mg": 3.09}, "neighbours": {"Mg": "6 Mg at 3.09 Å and 6 Ti (3 at 3.16 and 3 at 3.18 Å) [anticuboctahedron]", "Ti1": "6 C at 2.21 Å and 12 Ti (6 at 2.95 and 6 at 3.09 Å) [TiC₆ octahedron]", "Ti2": "3 C at 2.11 Å, 9 Ti (3 at 2.87 and 6 at 3.09 Å) and 3 Mg at 3.16 Å", "Ti3": "3 C at 2.07 Å, 9 Ti (3 at 2.95 and 6 at 3.09 Å) and 3 Mg at 3.18 Å", "C1": "6 Ti at 2.11 Å [CTi₆ octahedron, angles 86 to 94°]", "C2": "6 Ti (3 at 2.07 and 3 at 2.21 Å) [CTi₆ octahedron, angles 87 to 97°]"}, "lowest_mixture_of_other_formulas": [{"formula": "Ti3C2", "space_group": "Fddd", "share_of_atoms": 0.75, "formation_energy_eV_per_atom": -0.903, "structure_is_from": "Alexandria"}, {"formula": "Mg", "share_of_atoms": 0.2}, {"formula": "Ti", "share_of_atoms": 0.05}], "energy_above_that_mixture_meV_per_atom": 32}, "notes_on_the_results": {"notes": ["Through its 6 C, Ti1 shares edges with 12 Ti, and corners with 6 Ti (Ti–C–Ti 174°). Through their 3 C, Ti2 and Ti3 each share edges with 3 Ti, and corners with 9 Ti (Ti–C–Ti 94 to 180°). That count leaves out Mg.", "No lower state came from starting with parallel or opposed spins."]}, "run_times": {"relaxation_and_ground_state": ["The learned potential PET-MAD, first guess at the structure, which DFT may not use (10 atoms): 16 s on 4 vCPUs (AMD EPYC).", "r²SCAN single point, 9 runs (10 atoms): from 4 s (242 k-points, light settings) to 28 s (242 k-points, spin-polarised, light settings) on 4 vCPUs (Intel Xeon), summing to 2.0 min.", "r²SCAN single point, 3 runs (spin-polarised, light settings): from 5 s (10 atoms, 242 k-points) to 26 s (20 atoms, 200 k-points) on 16 vCPUs, summing to 56 s.", "r²SCAN relaxation (10 atoms, 361 k-points, 6 steps): 14 s on 4 vCPUs (Intel Xeon 6975P-C).", "r²SCAN single point with band energies (10 atoms, 361 k-points, bands at 148 k-points): 10 s on 4 vCPUs (Intel Xeon 6975P-C).", "Together these used 25 vCPU-minutes."]}}